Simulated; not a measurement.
{"formula": "RbFeVSe3", "space_group": "P2_1/m", "property": "plasma frequency and Fermi velocity", "method": {"name": "r²SCAN", "program": "The DFT code and BoltzTraP2 26.3.1", "known_error": "In our tests on 28 metals, its plasma frequencies missed the measured ones by 13% in the median and were mostly too high, most of all in the magnets Fe and FeSn, at 1.7 and 2.6 times the measured."}, "notes": ["BoltzTraP2 interpolated the bands from 511 irreducible k-points. The sums over the Fermi surface are at 300 K, without spin–orbit coupling. The plasma frequency is Drude's, unscreened. All electrons are taken to have one mean free path λ, which isn't calculated. Correlations that make electrons heavier are left out.", "These are the figures of the magnetic order that is given, and can change much with that order.", "The remaining notes are on the crystal's structure and ground state.", "Without a U, r²SCAN can turn an insulating sulfide or selenide with moments into a metal, as r²SCAN did GaV₄S₈ in our tests, though most such metals had no gap in HSE06 either.", "r²SCAN can give a metal moments that are too large, or that the real one lacks, and can choose the wrong order."], "caution": "Some of these results are doubtful; see the notes after them.", "values": {"plasma_frequency_eV": 1.06, "rms_fermi_velocity_1e5_m_per_s": 2.06, "resistivity_times_mean_free_path_1e-16_ohm_m2": 103, "lowest_plasma_frequency_eV": 0.15, "highest_plasma_frequency_eV": 1.77, "resistivity_times_mean_free_path_along_best_axis_1e-16_ohm_m2": 37.8, "resistivity_times_mean_free_path_along_worst_axis_1e-16_ohm_m2": null, "spin_polarisation_of_current_percent": -44}, "structure": {"cell": {"a": 8.931, "b": 3.75, "c": 10.118, "beta": 118.48}, "sites": [["Rb", "2e", 0.015, 0.25, 0.2486], ["Fe", "2e", 0.5177, 0.25, 0.5993], ["V", "2e", 0.4757, 0.25, 0.155], ["Se", "2e", 0.3386, 0.25, 0.8662], ["Se", "2e", 0.6786, 0.25, 0.4485], ["Se", "2e", 0.7312, 0.25, 0.8561]], "relaxed_in": "r²SCAN", "starting_structure": "a calculated one from the Alexandria database"}, "ground_state": {"method": "r²SCAN", "program": "dft", "energy_above_hull_meV_per_atom": 31, "magnetic_order": "ferrimagnetic"}, "notes_on_the_results": {"notes": ["The plasma frequency is 1.77 eV along b, 0.47 at 3° from c and 0.15 at 3° from the normal to the bc plane, with a root mean square of 1.06.", "The resistivity times λ is 37.8 × 10⁻¹⁶ Ω m² along b, 401 at 3° from c and 4500 at 3° from the normal to the bc plane, with a harmonic mean of 103. A product of over 999 isn't given as a value, since it is only rough, and the k-mesh's noise can make it far too low.", "The mean plasma frequency is 0.56 eV for the majority spin and 0.90 eV for the minority spin, which add in squares. In these sums the two spins have 0.04 and 0.21 states per eV and atom, with root-mean-square velocities of 2.64 and 1.92 × 10⁵ m/s. With one relaxation time, the current's spin polarisation is 44%, in favour of the minority spin.", "A plasma frequency under 0.2 eV may be mostly the k-mesh's noise.", "Its free electrons move almost only along one direction. Such a metal often opens a gap by a Peierls distortion, which needs a larger cell or less symmetry than the relaxation allows.", "In this method it has few carriers, whose number rests on a slight overlap of the bands, so these figures are only rough."]}, "run_times": {"this_property": ["r²SCAN single point with band energies, 5 runs (12 atoms, 280 k-points, spin-polarised): from 40 s (bands at 74 k-points) to 91 s (bands at 511 k-points) on 16 vCPUs (Intel Xeon), summing to 5.5 min.", "BoltzTraP2, band interpolation and Boltzmann transport, 3 runs (12 atoms, 10 bands): from 4 s (74 irreducible k-points) to 4 s (511 irreducible k-points) on 4 vCPUs (AMD EPYC), summing to 12 s.", "Together these used 89 vCPU-minutes."]}}